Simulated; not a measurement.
{"formula": "BaCaGaF7", "space_group": "P2/c", "property": "dielectric response", "method": {"name": "r²SCAN perturbation theory, at 0 K", "program": "dft", "known_error": "In our tests against measurements, in r²SCAN, electronic permittivities of main-group and closed-shell compounds were typically 4% too high (65 crystals), and static ones under 20 were 4% off (85, mostly measured at room temperature)."}, "notes": ["The indices and the reflectance, at normal incidence, hold well below the gap and above the vibrations, and the polarisability is by Clausius and Mossotti's relation. A single permittivity is a mean over directions, and the single index and the reflectance follow from the mean electronic permittivity. The principal indices are listed lowest first, and the birefringence is their spread.", "Tensors have x along a and y in the plane of a and b, and a Born tensor is that of the atom at its site's listed position, with a row for each direction of the field. An element's sites are numbered in the structure's order.", "The listed frequencies are harmonic, at Γ and transverse, with each degenerate set given once. Stability away from Γ wasn't calculated.", "The remaining notes are on the crystal's structure and ground state.", "The gap of a halide in r²SCAN is typically 25 to 35% too narrow, by our tests."], "structure": {"cell": {"a": 5.4, "b": 5.417, "c": 19.563, "beta": 103.68}, "sites": [["Ba", "4g", 0.1806, 0.2389, 0.4318], ["Ca", "2e", 0, 0.676, 0.25], ["Ca", "2f", 0.5, 0.2061, 0.25], ["Ga", "4g", 0.3203, 0.2268, 0.6193], ["F", "4g", 0.004, 0.2834, 0.942], ["F", "4g", 0.1525, 0.0255, 0.6773], ["F", "4g", 0.2325, 0.3688, 0.309], ["F", "4g", 0.2537, 0.4936, 0.6751], ["F", "4g", 0.3405, 0.0562, 0.064], ["F", "4g", 0.3756, 0.1317, 0.8163], ["F", "4g", 0.4699, 0.4102, 0.5611]], "relaxed_in": "r²SCAN", "starting_structure": "a calculated one from the Materials Project"}, "values": {"static_permittivity": 8.93, "electronic_permittivity": 2.28, "ionic_permittivity": 6.66, "refractive_index": 1.51, "principal_refractive_indices": [1.503, 1.503, 1.519], "birefringence": 0.016, "reflectance_below_the_gap": 0.041, "electronic_polarisability_Å3_per_formula_unit": 9.9, "static_permittivity_tensor": [[8.67, 0, -0.13], [0, 9.0, 0], [-0.13, 0, 9.13]], "electronic_permittivity_tensor": [[2.27, 0, -0.02], [0, 2.26, 0], [-0.02, 0, 2.3]], "born_charges_e": [{"site": "Ba", "mean": 2.65, "tensor": [[2.62, 0.15, -0.04], [0.14, 2.57, -0.01], [-0.07, -0.04, 2.76]]}, {"site": "Ca1", "mean": 2.4, "tensor": [[2.49, 0, 0.05], [0, 2.32, 0], [0.05, 0, 2.38]]}, {"site": "Ca2", "mean": 2.4, "tensor": [[2.34, 0, -0.11], [0, 2.46, 0], [-0.09, 0, 2.4]]}, {"site": "Ga", "mean": 2.93, "tensor": [[2.86, -0.04, -0.04], [-0.02, 2.89, -0.02], [0, 0, 3.04]]}, {"site": "F1", "mean": -1.14, "tensor": [[-1.14, -0.15, -0.11], [-0.1, -1.16, -0.03], [-0.11, -0.03, -1.11]]}, {"site": "F2", "mean": -1.14, "tensor": [[-1.09, -0.07, 0.07], [-0.06, -1.12, 0.05], [0.06, 0.04, -1.19]]}, {"site": "F3", "mean": -1.22, "tensor": [[-1.17, 0.21, 0.2], [0.19, -1.1, 0.18], [0.21, 0.19, -1.4]]}, {"site": "F4", "mean": -1.12, "tensor": [[-0.98, 0.03, 0.09], [0.04, -1.22, -0.27], [0.1, -0.26, -1.15]]}, {"site": "F5", "mean": -1.13, "tensor": [[-1.19, -0.13, 0.05], [-0.17, -1.17, 0.13], [0.04, 0.12, -1.04]]}, {"site": "F6", "mean": -1.11, "tensor": [[-1.2, 0.03, -0.29], [0.06, -0.97, -0.08], [-0.29, -0.11, -1.16]]}, {"site": "F7", "mean": -1.12, "tensor": [[-1.12, -0.38, 0.11], [-0.38, -1.1, 0.1], [0.08, 0.07, -1.13]]}], "infrared_active_frequencies_cm-1": [41, 42, 71, 71, 73, 75, 90, 111, 117, 119, 130, 134, 140, 141, 147, 150, 166, 166, 181, 188, 201, 205, 210, 211, 217, 221, 228, 236, 239, 268, 274, 277, 279, 295, 299, 302, 314, 319, 321, 323, 341, 350, 351, 364, 367, 381, 385, 405, 408, 473, 475, 495, 496, 507, 537, 559, 569], "permittivity_that_each_adds": [0.16, 0.19, 0.58, 0.5, 0.1, 0.02, 0.0, 0.8, 0.57, 0.18, 0.25, 0.18, 0.07, 0.16, 0.12, 0.02, 0.03, 0.04, 0.12, 0.13, 0.03, 0.06, 0.08, 0.03, 0.05, 0.02, 0.17, 0.39, 0.24, 0.05, 0.0, 0.09, 0.01, 0.3, 0.01, 0.0, 0.11, 0.01, 0.18, 0.09, 0.03, 0.05, 0.01, 0.0, 0.0, 0.02, 0.07, 0.01, 0.0, 0.05, 0.04, 0.05, 0.06, 0.08, 0.0, 0.02, 0.01], "other_optical_frequencies_cm-1": [36, 38, 61, 67, 67, 69, 80, 81, 87, 95, 107, 119, 120, 124, 126, 132, 134, 145, 150, 165, 165, 185, 190, 208, 212, 214, 216, 216, 220, 233, 240, 243, 274, 277, 288, 290, 301, 303, 305, 315, 320, 320, 324, 328, 350, 353, 369, 369, 379, 389, 396, 415, 488, 488, 491, 491, 537, 545, 583, 583], "highest_polar_longitudinal_frequency_cm-1": 581}, "ground_state": {"method": "r²SCAN", "program": "dft", "energy_above_hull_meV_per_atom": 0, "magnetic_order": "none"}, "notes_on_the_results": {"notes": ["Of the 6.66 that the ions add to the mean permittivity, 0.80 comes from the vibration at 111 cm⁻¹ (kinetic energy 55% F and 33% Ba), 0.58 from that at 71 cm⁻¹ (56% F and 31% Ba) and 0.57 from that at 117 cm⁻¹ (43% Ba, 41% F and 14% Ga). The lowest vibration that adds 0.1 or more is at 41 cm⁻¹ (66% Ba and 24% F), and adds 0.16. The polar vibrations' mean frequency, weighted by what each adds and taken over inverse squares, is 101 cm⁻¹.", "The lowest optical vibration's kinetic energy is 46% F, 22% Ga, 17% Ba and 15% Ca, and the highest one's 82% F and 17% Ga.", "The structure's symmetry forbids piezoelectricity."]}, "run_times": {"this_property": ["r²SCAN DFPT Γ-point phonons, permittivity and Born charges with their ground state (40 atoms, 18 k-points, further k-points of its own for the field's response): 2.0 min on 16 vCPUs (AMD EPYC)."]}}